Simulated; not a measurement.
{"formula": "LaPd3Pt2", "space_group": "P6/mmm", "property": "electric field gradients and quadrupole couplings", "method": {"name": "r²SCAN", "program": "our DFT code", "known_error": "These runs use's own PAW data, which differ from the ground state's."}, "notes": ["The gradients are for atoms at rest. Vzz is the tensor's principal value of largest size. A coupling is the size of eQVzz/h, for the isotope's tabulated quadrupole moment Q (Stone, IAEA, INDC(NDS)-0833, 2021).", "Spin–orbit coupling is left out, which can move the gradients at and beside Pt. In our tests it moved some heavy elements' by next to nothing, and Bi's in Bi₂Se₃ by over half.", "We haven't compared a gradient at Pt with measurement, so the known error doesn't cover it."], "caution": "Some of these results are doubtful; see the notes after them.", "structure": {"cell": {"a": 5.407, "c": 4.402}, "sites": [["La", "1a", 0, 0, 0], ["Pd", "3g", 0.5, 0, 0.5], ["Pt", "2c", "1/3", "2/3", 0]], "relaxed_in": "r²SCAN", "starting_structure": "a calculated one from the Alexandria database"}, "values": {"sites": {"La": {"Vzz_1e21_V_per_m2": 15.7, "asymmetry": 0.0, "isotope": "139La", "quadrupole_coupling_size_MHz": 78.0, "highest_NQR_line_MHz": 16.7}, "Pd": {"Vzz_1e21_V_per_m2": -4.93, "asymmetry": 0.63, "isotope": "105Pd", "quadrupole_coupling_size_MHz": 78.7, "highest_NQR_line_MHz": 22.1}, "Pt": {"Vzz_1e21_V_per_m2": -12.3, "asymmetry": 0.0, "Vzz_axis": "along c"}}}, "ground_state": {"method": "r²SCAN", "program": "our DFT code", "energy_above_hull_meV_per_atom": 45, "magnetic_order": "none"}, "notes_on_the_results": {"notes": ["By Löwdin's projections in our DFT code, Pt's d orbitals hold 9.02 electrons, and dxy + dx²−y² − (dxz + dyz)/2 − dz² is +0.17, with z along the axis of Vzz. These counts move charge from anions to cations, so they compare only between sites with like neighbours, and to about 0.03 electron. A positive imbalance makes Vzz more positive, but uneven p orbitals, which aren't counted, often outweigh it.", "The gradient at Pd and Pt is what is left of large parts that cancel. In our repeats of gradients over 0.3 × 10²¹ V/m² that passed our other checks, our DFT code's and VASP's sizes differed by over a quarter at 3 of 36 sites of Pd.", "At La and Pd, a coarser mesh of k-points may change the gradient by up to a quarter, or by 0.04 × 10²¹ V/m² where it is small."]}, "run_times": {"this_property": ["Our DFT code, r²SCAN single point with electric field gradients (6 atoms, 4,275 k-points): 69 s on 4 vCPUs (Intel Xeon).", "Our DFT code, r²SCAN single point with electric field gradients on a coarser k-mesh as a check (6 atoms, 2,160 k-points): 31 s on 4 vCPUs (Intel Xeon).", "Our DFT code, r²SCAN single point (6 atoms, 891 k-points): 18 s on 4 vCPUs (AMD EPYC).", "Together these used 7.9 vCPU-minutes."]}}